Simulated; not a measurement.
{"formula": "NaCdBr3", "space_group": "R-3", "property": "effective masses", "method": {"name": "r²SCAN+rVV10 without spin–orbit coupling or phonons, as the bare bands' conductivity masses, averaged over each edge's carriers at 300 K", "program": "The DFT code and BoltzTraP2 26.3.1", "known_error": "In our tests against HSE06 with spin–orbit coupling, r²SCAN's mean masses were 8% off for the electrons of 12 semiconductors and 13% off for the holes of nine, which were mostly too light."}, "notes": ["A carrier's mass is the harmonic mean over directions.", "The distance to the next band is the least at one k-point, among the states within 0.1 eV of the edge.", "Coordinates of k are in the reciprocal axes of the conventional cell.", "The remaining notes are on the crystal's structure and ground state.", "The gap of a halide in r²SCAN+rVV10 is typically 25 to 35% too narrow, by our tests."], "structure": {"cell": {"a": 7.079, "c": 19.647}, "sites": [["Na", "6c", 0, 0, 0.1497], ["Cd", "6c", 0, 0, 0.341], ["Br", "18f", 0.0117, 0.3632, 0.9194]], "relaxed_in": "r²SCAN+rVV10", "starting_structure": "a calculated one, made by putting other elements into a structure from the Materials Project or the Crystallography Open Database and relaxing it with the learned potential PET-OMat"}, "values": {"electron_mass_mₑ": 0.34, "electron_density_of_states_mass_mₑ": 0.33, "effective_density_of_conduction_states_at_300_K_per_cm3": 4.8e+18, "conduction_bottom_at": "Γ", "distance_to_the_next_conduction_band_eV": 1.21, "hole_mass_mₑ": 2.4, "hole_masses_by_direction_mₑ": {"in the ab plane": 1.9, "along c": 5.9}, "hole_density_of_states_mass_mₑ": 9.6, "effective_density_of_valence_states_at_300_K_per_cm3": 7.4e+20, "valence_top_at": "near k = (0.35, −0.16, 0.38)", "distance_to_the_next_valence_band_eV": 0.0}, "ground_state": {"method": "r²SCAN+rVV10", "program": "dft", "energy_above_hull_meV_per_atom": 24, "magnetic_order": "none"}, "run_times": {"this_property": ["r²SCAN+rVV10 single point with band energies, 3 runs (10 atoms, 50 k-points): from 8 s (bands at 1 k-point) to 13 s (bands at 33 k-points) on 4 vCPUs (Intel Xeon), summing to 31 s.", "r²SCAN+rVV10 single point with band energies, 4 runs (10 atoms, 50 k-points): from 8 s (bands at 259 k-points) to 14 s (bands at 292 k-points) on 16 vCPUs (Intel Xeon), summing to 43 s.", "BoltzTraP2, band interpolation and Boltzmann transport (10 atoms, 10 bands, 584 irreducible k-points): 40 s on 4 vCPUs (AMD EPYC).", "Together these used 16 vCPU-minutes."]}}